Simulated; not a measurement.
{"formula": "ScCoBC", "space_group": "P4/nmm", "property": "relaxed structure and formation energy", "method": {"name": "r²SCAN", "program": "dft", "known_error": "On magnetic metals in our tests, it missed measured formation enthalpies by 0.08 eV per atom and volumes by 2% on average. Its competing phases and elements may have used any of our builds. Put on one zero, their energies agreed within 0.13 meV per atom in nine of ten, but about one magnetic run in fifty ended in another state."}, "notes": ["A learned potential took the relaxation's first steps, and DFT finished it. No distortion of lower symmetry was looked for, except any that an order of spins or orbitals brings, so the crystal may be unstable against one.", "The hull is built from a list of measured and predicted phases of these elements, in the same method. Most of those were relaxed by a learned potential and then loosely by DFT, which in a few left the potential's cell as it was.", "In our tests the cohesive energies of 22 transition metals missed by 0.4 eV per atom on average, and a compound carries its elements' errors in proportion.", "The states at the Fermi level are averaged over about 0.1 eV.", "Our list of phases has no other structure of this formula, so none was compared.", "r²SCAN puts the magnetic metals Cr, Fe and Co too low in energy beside many of their compounds, so one that has been made can seem unstable, most of all where that element is among its competing phases. In our tests, the formation energies of CoSb, Co₂P, Zr₂Co, HfCo₂, FeGe, FeSi and Cr₃Si lay about 0.1 to 0.2 eV per atom above measured ones, but those of Pt's alloys with Cr or Fe (CrPt₃, FePt, FePt₃ and Fe₃Pt) lay about as far below.", "r²SCAN can give a metal moments that are too large, or that the real one lacks, and can choose the wrong order."], "values": {"formation_energy_eV_per_atom": -0.495, "energy_above_hull_meV_per_atom": 35, "cohesive_energy_eV_per_atom": 6.13, "band_gap_eV": 0.0, "states_at_fermi_level_per_eV_per_atom": 0.43, "unenhanced_sommerfeld_coefficient_mJ_per_K2_per_mol_of_atoms": 1.01, "density_g_per_cm3": 4.91, "volume_Å3_per_atom": 10.7, "magnetic_order": "antiferromagnetic", "kind_of_order_is_decided_in_this_method": true, "net_moment_μB_per_formula_unit": 0.0, "dimensions_of_bonding": 3, "is_polar": false, "nearest_neighbours_Å": {"B–C": 1.47, "Co–B": 2.12, "Sc–C": 2.23}, "neighbours": {"Sc": "5 C (1 at 2.23 and 4 at 2.36 Å), 4 B at 2.74 Å, 4 Co at 3.17 Å and 8 Sc (4 at 3.30 and 4 at 3.33 Å)", "Co": "4 B at 2.12 Å, 4 Co at 2.36 Å and 4 Sc at 3.17 Å [CoB₄ tetrahedron, angles 104 to 112°]", "B": "1 C at 1.47 Å and 4 Co at 2.12 Å", "C": "1 B at 1.47 Å and 5 Sc (1 at 2.23 and 4 at 2.36 Å)"}, "lowest_mixture_of_other_formulas": [{"formula": "Sc2B3C", "space_group": "Fmmm", "share_of_atoms": 0.5, "formation_energy_eV_per_atom": -0.821, "structure_is_from": "our own calculations"}, {"formula": "Sc3CoC4", "space_group": "Immm", "share_of_atoms": 0.222, "formation_energy_eV_per_atom": -0.535, "structure_is_from": "the Materials Project"}, {"formula": "Co", "share_of_atoms": 0.222}, {"formula": "C", "share_of_atoms": 0.056}], "energy_above_that_mixture_meV_per_atom": 35}, "structure": {"origin_choice": 2, "cell": {"a": 3.333, "c": 7.71}, "sites": [["Sc", "2c", 0.25, 0.25, 0.3503], ["Co", "2a", 0.75, 0.25, 0], ["B", "2c", 0.25, 0.25, 0.8308], ["C", "2c", 0.25, 0.25, 0.6399]], "relaxed_in": "r²SCAN", "before_relaxation": {"source": "a calculated one from the Alexandria database", "space_group": "P4/nmm", "origin_choice": 2, "cell": {"a": 3.366, "c": 7.559}, "sites": [["Sc", "2c", 0.25, 0.25, 0.3461], ["Co", "2a", 0.75, 0.25, 0], ["B", "2c", 0.25, 0.25, 0.8385], ["C", "2c", 0.25, 0.25, 0.6411]]}}, "notes_on_the_results": {"notes": ["Through its 5 C, Sc shares edges with 8 Sc, and corners with 4 Sc (Sc–C–Sc 176°). That count leaves out Co and B.", "The formation energy is relative to hcp Sc (ferromagnetic in r²SCAN, unlike the real metal; the moments lower that metal by about 40 meV per Sc atom), ferromagnetic fcc Co (lower in r²SCAN than its usual form), α-rhombohedral B and graphite."]}, "run_times": {"relaxation_and_ground_state": ["The learned potential PET-OMat, first guess at the structure, which DFT may not use (8 atoms): 9 s on 4 vCPUs (AMD EPYC).", "r²SCAN single point, 7 runs: from 7 s (8 atoms, 100 k-points, spin-polarised) to 76 s (16 atoms, 288 k-points, spin-polarised, light settings) on 4 vCPUs (Intel Xeon), summing to 3.3 min.", "r²SCAN single point, 8 runs (spin-polarised): from 6 s (16 atoms, 288 k-points, light settings) to 75 s (32 atoms, 256 k-points) on 16 vCPUs, summing to 3.2 min.", "r²SCAN relaxation, 4 runs (spin-polarised): from 12 s (8 atoms, 432 k-points, 6 steps) to 60 s (32 atoms, 120 k-points, 7 steps) on 16 vCPUs (Intel Xeon), summing to 2.1 min.", "r²SCAN single point (8 atoms, 576 k-points, spin-polarised, light settings): 3.8 min on 4 vCPUs (Intel Xeon).", "r²SCAN single point with band energies (16 atoms, 512 k-points, bands at 141 k-points, spin-polarised): 13 s on 16 vCPUs (AMD EPYC).", "Together these used 2.0 vCPU-hours."]}}